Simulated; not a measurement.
{"formula": "NaTcCl5", "space_group": "C2/c", "property": "Bader charges", "method": {"name": "r²SCAN+rVV10, with Bader's analysis of the density", "program": "our DFT code", "known_error": "In our tests on over 100 crystals, our DFT code's and VASP's mean charges of an element differed by 0.01 e in the median, and by about 0.3 e at most, in perchlorates, where our DFT code's match a calculation with all the electrons."}, "notes": ["Sites are numbered by element in the order of the structure's list, and are given only where an element's atoms differ by 0.05 e or more.", "A Bader charge is not an oxidation state: in a salt it's usually smaller, and in an alloy it also counts how the atoms share the space.", "Our own script averages the atoms' charges, and gives any maximum of the density on a bond between two like atoms of a non-metal or metalloid to those atoms.", "The remaining notes are on the crystal's structure and ground state.", "Without a U, the gap in r²SCAN+rVV10 of a compound with moments on an open d shell can be several times too narrow.", "r²SCAN+rVV10 can choose the wrong magnetic order, or give one to a crystal that really has none."], "caution": "The crystal's structure or ground state is in some doubt; see the notes after the results.", "structure": {"cell": {"a": 7.421, "b": 10.889, "c": 8.646, "beta": 106.81}, "sites": [["Na", "4e", 0, 0.4007, 0.25], ["Tc", "4a", 0, 0, 0], ["Cl", "4e", 0, 0.0991, 0.25], ["Cl", "8f", 0.1326, 0.1809, 0.6245], ["Cl", "8f", 0.197, 0.4206, 0.9673]], "relaxed_in": "r²SCAN+rVV10", "starting_structure": "a calculated one from the Alexandria database"}, "values": {"mean_charges_e": {"Na": 0.9, "Tc": 1.71, "Cl": -0.52}, "charges_of_unlike_sites_e": {"Cl1": -0.48, "Cl2": -0.51, "Cl3": -0.55}, "mean_basin_volumes_Å3": {"Na": 10.2, "Tc": 12.5, "Cl": 28.9}}, "ground_state": {"method": "r²SCAN+rVV10", "program": "our DFT code", "energy_above_hull_meV_per_atom": 48, "magnetic_order": "antiferromagnetic"}, "notes_on_the_results": {"notes": ["The remaining notes are on the crystal's structure and ground state.", "The crystal's relaxation moved far from the starting structure.", "The crystal's strongest bonds, judged by their lengths, formed layers before its relaxation, and now form a three-dimensional network."]}, "run_times": {"this_property": ["Our DFT code, r²SCAN+rVV10 single point with Bader charges (28 atoms, 60 k-points, spin-polarised): 33 s on 16 vCPUs (Intel Xeon)."]}}